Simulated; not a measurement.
{"formula": "Ta2V4C3As3", "space_group": "C2/c", "property": "plasma frequency and Fermi velocity", "method": {"name": "r²SCAN", "program": "The DFT code and BoltzTraP2 26.3.1", "known_error": "In our tests on 28 metals, its plasma frequencies missed the measured ones by 13% in the median and were mostly too high, most of all in the magnets Fe and FeSn, at 1.7 and 2.6 times the measured."}, "notes": ["BoltzTraP2 interpolated the bands from 1514 irreducible k-points. The sums over the Fermi surface are at 300 K, without spin–orbit coupling. The plasma frequency is Drude's, unscreened. All electrons are taken to have one mean free path λ, which isn't calculated. Correlations that make electrons heavier are left out.", "These are the figures of the magnetic order that is given, and can change much with that order."], "caution": "The crystal's structure or ground state is in some doubt; see the notes after the results.", "structure": {"cell": {"a": 9.569, "b": 5.522, "c": 11.948, "beta": 105.49}, "sites": [["Ta", "8f", 0.052, 0.0846, 0.9014], ["V", "8f", 0.1132, 0.421, 0.0891], ["V", "8f", 0.2183, 0.4138, 0.4109], ["C", "4c", 0.25, 0.25, 0], ["C", "8f", 0.0836, 0.2515, 0.5], ["As", "4e", 0, 0.56, 0.25], ["As", "8f", 0.1781, 0.0951, 0.2495]], "relaxed_in": "r²SCAN", "starting_structure": "a calculated one from the Open Quantum Materials Database"}, "values": {"plasma_frequency_eV": 2.37, "rms_fermi_velocity_1e5_m_per_s": 2.45, "resistivity_times_mean_free_path_1e-16_ohm_m2": 22.4, "lowest_plasma_frequency_eV": 2.25, "highest_plasma_frequency_eV": 2.43, "resistivity_times_mean_free_path_along_best_axis_1e-16_ohm_m2": 20.2, "resistivity_times_mean_free_path_along_worst_axis_1e-16_ohm_m2": 28.1}, "ground_state": {"method": "r²SCAN", "program": "dft", "energy_above_hull_meV_per_atom": 30, "magnetic_order": "antiferromagnetic", "kind_of_order_is_decided_in_this_method": false}, "notes_on_the_results": {"notes": ["The plasma frequency is 2.43 eV along b, 2.41 at 3° from a and 2.25 at 3° from the normal to the ab plane, with a root mean square of 2.37. On their own k-mesh, these sums have 0.45 states per eV and atom at the Fermi level.", "The resistivity times λ is 20.2 × 10⁻¹⁶ Ω m² along b, 20.5 along a and 28.1 normal to the ab plane, with a harmonic mean of 22.4.", "The remaining notes are on the crystal's structure and ground state.", "The magnetic order is undecided, since the lowest states are too close to rank with confidence. Only some starts reach its moments, and DFT often gives such a metal moments that the real one lacks, so this one's may not be real."]}, "run_times": {"this_property": ["r²SCAN single point with band energies, 11 runs (24 atoms, 288 k-points, spin-polarised): from 1.8 min (bands at 199 k-points) to 8.0 min (bands at 378 k-points) on 16 vCPUs, summing to 52 min.", "BoltzTraP2, band interpolation and Boltzmann transport, 4 runs (24 atoms): from 4 s (22 bands, 82 irreducible k-points) to 15 s (26 bands, 1,514 irreducible k-points) on 4 vCPUs (AMD EPYC), summing to 31 s.", "Together these used 14 vCPU-hours."]}}